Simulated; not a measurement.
{"formula": "Er2Mo2C3", "space_group": "C2/m", "property": "relaxed structure and formation energy", "method": {"name": "r²SCAN", "program": "our DFT code", "known_error": "On compounds of trivalent lanthanides with 4f in the core in our tests, it missed measured volumes by 1.5% and five formation enthalpies by 0.1 eV per atom on average. Its competing phases and elements may have used one too. Put on one zero, their energies agreed within 0.13 meV per atom in nine of ten, but about one magnetic run in fifty ended in another state."}, "notes": ["A learned potential took the relaxation's first steps, and DFT finished it. No distortion of lower symmetry was looked for, except any that an order of spins or orbitals brings, so the crystal may be unstable against one.", "The hull is built from a list of measured and predicted phases of these elements, in the same method. Most of those were relaxed by a learned potential and then loosely by DFT, which in a few left the potential's cell as it was.", "The states at the Fermi level are averaged over about 0.1 eV.", "A label such as C1 counts that element's sites, in the structure's order.", "The relaxed crystal is itself among the listed phases, one from the Materials Project.", "Er is calculated as trivalent, with its 4f electrons held in the core, so their moment and levels are left out. Its PAW file is pslibrary's, regenerated with an added f projector that was set by agreement with VASP.", "Holding 4f in the core leaves false steps in formation energy from one lanthanide to the next. The energy above the hull mostly cancels these steps. A frozen 4f shell overstates the lanthanides' contraction."], "structure": {"cell": {"a": 11.245, "b": 3.363, "c": 5.64, "beta": 108.21}, "sites": [["Er", "4i", 0.3856, 0, 0.6805], ["Mo", "4i", 0.1494, 0, 0.8725], ["C", "2a", 0, 0, 0], ["C", "4i", 0.2713, 0, 0.244]], "relaxed_in": "r²SCAN", "before_relaxation": {"source": "a calculated one from the Materials Project", "space_group": "C2/m", "cell": {"a": 11.221, "b": 3.348, "c": 5.62, "beta": 108.49}, "sites": [["Er", "4i", 0.3855, 0, 0.6812], ["Mo", "4i", 0.1492, 0, 0.871], ["C", "2a", 0, 0, 0], ["C", "4i", 0.2705, 0, 0.2458]]}}, "values": {"formation_energy_eV_per_atom": -0.464, "energy_above_hull_meV_per_atom": 34, "band_gap_eV": 0.0, "states_at_fermi_level_per_eV_per_atom": 0.35, "unenhanced_sommerfeld_coefficient_mJ_per_K2_per_mol_of_atoms": 0.82, "density_g_per_cm3": 9.22, "volume_Å3_per_atom": 14.47, "magnetic_order_without_4f_moments": "none", "dimensions_of_bonding": 3, "is_polar": false, "nearest_neighbours_Å": {"Mo–C": 2.02, "Er–C": 2.39}, "neighbours": {"Er": "5 C (1 at 2.39, 2 at 2.51 and 2 at 2.57 Å), 7 Mo at 3.16 to 3.46 Å and 4 Er (2 at 3.36 and 2 at 3.52 Å)", "Mo": "4 C (1 at 2.02, 2 at 2.10 and 1 at 2.12 Å), 4 Mo (2 at 2.83 and 2 at 3.36 Å) and 7 Er at 3.16 to 3.46 Å", "C1": "2 Mo at 2.02 Å (180° apart) and 4 Er at 2.51 Å", "C2": "3 Mo (2 at 2.10 and 1 at 2.12 Å) and 3 Er (1 at 2.39 and 2 at 2.57 Å)"}, "lowest_mixture_of_other_formulas": [{"formula": "Er5Mo2C7", "space_group": "Cmmm", "share_of_atoms": 0.8, "formation_energy_eV_per_atom": -0.533, "structure_is_by_analogy": true}, {"formula": "Mo", "share_of_atoms": 0.114}, {"formula": "Mo2C", "space_group": "Pbcn", "share_of_atoms": 0.086, "formation_energy_eV_per_atom": -0.132, "structure_is_from": "the Materials Project"}], "energy_above_that_mixture_meV_per_atom": -26}, "measured": ["Measured: volume 14.35 Å³/atom (diffraction)."], "notes_on_the_results": {"notes": ["Through its 5 C, Er shares edges with 5 Er and 3 Mo, and corners with 2 Er (Er–C–Er 180°) and 7 Mo. Through its 4 C, Mo shares edges with 3 Er and 2 Mo, and corners with 7 Er and 3 Mo (Mo–C–Mo 106 to 180°).", "The formation energy is relative to hcp Er (taken without spin, though weak 5d moments would lower that metal by about 20 meV per atom in r²SCAN with 4f frozen), bcc Mo and graphite.", "The crystal lies 34 meV per atom above another structure of this formula, a measured one (COD 1521829) in space group C2/m too but with its atoms arranged differently. That structure has a formation energy of −0.498 eV per atom and 14.4 Å³ per atom, and is listed with 7 atoms in its primitive cell. On its own mesh of k-points, that structure's gap is zero in r²SCAN.", "No lower state came from starting with parallel spins."]}, "run_times": {"relaxation_and_ground_state": ["The learned potential PET-OMat, first guess at the structure, which DFT may not use (7 atoms): 7 s on 4 vCPUs (AMD EPYC).", "Our DFT code, r²SCAN single point, 4 runs (7 atoms): from 12 s (384 k-points, light settings) to 18 s (384 k-points, spin-polarised, light settings) on 4 vCPUs (AMD EPYC), summing to 58 s.", "Our DFT code, r²SCAN single point (7 atoms, 972 k-points): 10 s on 16 vCPUs (AMD EPYC).", "Our DFT code, r²SCAN relaxation (7 atoms, 432 k-points, 6 steps): 14 s on 16 vCPUs (AMD EPYC).", "Our DFT code, r²SCAN single point with band energies (7 atoms, 432 k-points, bands at 551 k-points): 10 s on 16 vCPUs (AMD EPYC).", "Together these used 13 vCPU-minutes."]}}